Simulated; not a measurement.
{"formula": "Cs2PdCl4", "space_group": "P4/mmm", "property": "electric field gradients and quadrupole couplings", "method": {"name": "r²SCAN+rVV10", "program": "dft", "known_error": "In our tests on 74 crystals, 83 quadrupole couplings of various elements lay typically 10% from the measured ones, and within 25% four times in five, though small ones can be far off."}, "notes": ["The gradients are for atoms at rest. Vzz is the tensor's principal value of largest size. A coupling is the size of eQVzz/h, for the isotope's tabulated quadrupole moment Q (Stone, IAEA, INDC(NDS)-0833, 2021).", "The remaining notes are on the crystal's structure and ground state.", "In our tests on compounds of Rh, Ir, Pd, Pt or Au with oxygen or a halogen, the gap in r²SCAN+rVV10 was typically 30 to 50% narrower than HSE06's, which may itself be too wide."], "structure": {"cell": {"a": 7.396, "c": 4.604}, "sites": [["Cs", "2e", 0, 0.5, 0.5], ["Pd", "1a", 0, 0, 0], ["Cl", "4j", 0.2218, 0.2218, 0]], "relaxed_in": "r²SCAN+rVV10", "starting_structure": "a measured one from the Crystallography Open Database"}, "values": {"sites": {"Cs": {"Vzz_1e21_V_per_m2": 4.77, "asymmetry": 0.71, "isotope": "133Cs", "quadrupole_coupling_size_MHz": 0.396, "highest_NQR_line_MHz": 0.08}, "Pd": {"Vzz_1e21_V_per_m2": null}, "Cl": {"Vzz_1e21_V_per_m2": 18.0, "asymmetry": 0.18, "Vzz_axis": "at right angles to c (towards a neighbouring Pd)", "isotope": "35Cl", "quadrupole_coupling_size_MHz": 35.6, "highest_NQR_line_MHz": 17.9}}}, "ground_state": {"method": "r²SCAN+rVV10", "program": "dft", "energy_above_hull_meV_per_atom": 8, "magnetic_order": "none"}, "notes_on_the_results": {"notes": ["In 10²¹ V/m², Vzz comes out as −18.3 (asymmetry 0.00) at Pd. That isn't given as a value, since it's what is left of large parts that cancel, on which our codes have disagreed.", "By Löwdin's projections, Cl's p orbital along the axis of Vzz holds 1.63 electrons, and the two across it 1.88 each on average. These counts move charge from anions to cations, so they compare only between sites with like neighbours, and to about 0.03 electron. In our tests such counts followed large changes of a gradient, but not always those of about 10%."]}, "run_times": {"this_property": ["r²SCAN+rVV10 single point with electric field gradients (7 atoms, 144 k-points): 13 s on 4 vCPUs (AMD EPYC).", "r²SCAN+rVV10 single point (7 atoms, 144 k-points): 14 s on 4 vCPUs (AMD EPYC).", "Together these used 1.8 vCPU-minutes."]}}